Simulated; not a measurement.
{"material": "amorphous Sr₀.₉Hf₀.₁O₁.₁ on monolayer WS₂", "family": "amorphous insulators on monolayer channels", "design": {"channel": "WS2", "host": "Sr", "guest": "Hf", "share": 0.1, "nitrogen": 0}, "what": "one cell of amorphous Sr₀.₉Hf₀.₁O₁.₁", "formula": "Hf5Sr43O53", "method": "Quenched from the melt with the learned potential PET-MAD, which also gave the vibrations, and relaxed with its cell in r²SCAN (our DFT code). The gap with vibrations is from one snapshot, so its difference from the gap at rest is noisy. A gap is at Γ. It passes over one filled level for every 20 anions, and up to as many empty ones that are spread over fewer than ten atoms. Our DFT code is version 0.2.0, and VASP is version 6.6.1, in our patched build r10. PET-MAD gives forces in two ways, as the gradient of its energy and by a quicker direct prediction, which needn't agree with it. This cell was quenched with the gradient, and the glasses in the method's own check against measurements with the direct forces. The optical permittivity is from r²SCAN in VASP.", "check_against_measurements": {"summary": "This method failed its check, against 20 barriers for holes by photoemission on MoS₂ and WS₂ of one or more layers. A change of insulator was 1.31 eV off (root mean square), where 0.5 was allowed and predicting no change gives 1.28. The values were 1.0 eV off, and the worst, one each of TiO₂ and ZnO, 2.5 eV. Three changes of channel on silica were 0.95 eV off, against 0.57. Six conduction edges by internal photoemission were from 0.4 eV too low to 1.4 eV too high. These figures are from before hydrogen was tethered to the anions in the melt. The channel's gap, which the barrier for electrons subtracts, is unchecked, as are the density, the permittivity and the bonds.", "properties": {}}, "caveats": ["By our own rule, a cell is partly crystallised if its cations' strongest Bragg peak is over half a perfect crystal's. Glassy ones have 0.15 to 0.4 of it, and some lie between.", "The hybrid's gaps of these glasses can miss those of real films by about 2 eV either way. Silica's is 9.9 eV against a measured 8.9 (Afanas'ev and Stesmans, 2000)."], "quench_ps": 13.8, "partly_crystallised": false, "density_g_cm3": 4.638, "optical_permittivity_zz": 3.267, "gap_ev": {"r2scan": 2.712, "hse06": 3.649, "dielectric_dependent_pbe0": 4.841, "dielectric_dependent_pbe0_with_vibrations": 4.564}, "cations": {"Hf": {"anions_around": 4.6, "median_bond_angstrom": 1.996}, "Sr": {"anions_around": 5.209, "median_bond_angstrom": 2.503}}, "largest_force_left_ev_angstrom": 0.039, "structure_from_learned_potential": {"lattice_angstrom": [[12.557, 0.0, 0.0], [0.0, 12.557, 0.0], [0.0, 0.0, 12.557]], "sites_fractional": [["Hf", 0.5966, 0.1639, 0.2908], ["Sr", 0.0507, 0.1497, 0.5241], ["Sr", 0.6787, 0.8358, 0.806], ["O", 0.5168, 0.8796, 0.9053], ["Sr", 0.8936, 0.9884, 0.3692], ["Sr", 0.4031, 0.587, 0.7609], ["O", 0.4979, 0.9128, 0.3932], ["Sr", 0.0688, 0.2587, 0.055], ["O", 0.777, 0.853, 0.4538], ["Sr", 0.9947, 0.5421, 0.5462], ["O", 0.074, 0.5613, 0.7209], ["Sr", 0.2161, 0.3812, 0.5693], ["Sr", 0.2658, 0.123, 0.6643], ["O", 0.2937, 0.0238, 0.2408], ["O", 0.2394, 0.202, 0.4966], ["Sr", 0.4852, 0.2797, 0.565], ["O", 0.5953, 0.137, 0.1217], ["Sr", 0.3829, 0.782, 0.9887], ["Hf", 0.161, 0.4994, 0.831], ["Hf", 0.8817, 0.8111, 0.5671], ["Sr", 0.9092, 0.0099, 0.7795], ["Sr", 0.1512, 0.8549, 0.5356], ["O", 0.7611, 0.9782, 0.9195], ["O", 0.7124, 0.0514, 0.3115], ["O", 0.0002, 0.7395, 0.4818], ["O", 0.6722, 0.3042, 0.279], ["O", 0.9269, 0.6174, 0.2083], ["Sr", 0.8423, 0.2005, 0.2198], ["Sr", 0.8283, 0.6569, 0.3772], ["O", 0.9142, 0.1317, 0.0616], ["Sr", 0.3245, 0.5882, 0.4355], ["Sr", 0.6397, 0.9932, 0.5065], ["Sr", 0.7548, 0.166, 0.9533], ["O", 0.4799, 0.5783, 0.9662], ["Sr", 0.3113, 0.3446, 0.3049], ["O", 0.2691, 0.9189, 0.8672], ["Sr", 0.3768, 0.1343, 0.1044], ["Sr", 0.563, 0.4513, 0.3829], ["O", 0.3065, 0.9597, 0.5908], ["Sr", 0.3528, 0.8464, 0.2642], ["O", 0.9295, 0.3594, 0.1607], ["O", 0.5528, 0.4748, 0.7706], ["Sr", 0.7897, 0.466, 0.2262], ["O", 0.7456, 0.8312, 0.133], ["O", 0.6319, 0.3497, 0.9278], ["O", 0.4434, 0.2129, 0.2656], ["O", 0.5505, 0.1498, 0.4464], ["Sr", 0.1411, 0.9744, 0.1519], ["Sr", 0.9668, 0.3193, 0.7604], ["Sr", 0.4315, 0.3241, 0.8489], ["O", 0.6529, 0.6159, 0.3191], ["O", 0.8765, 0.4684, 0.4025], ["Sr", 0.6576, 0.562, 0.6259], ["Sr", 0.8125, 0.6762, 0.0551], ["Sr", 0.8898, 0.942, 0.0671], ["O", 0.996, 0.9021, 0.242], ["O", 0.023, 0.3269, 0.5797], ["Sr", 0.6124, 0.9418, 0.0545], ["Sr", 0.1203, 0.758, 0.9486], ["O", 0.8235, 0.6595, 0.5823], ["O", 0.4931, 0.8073, 0.1456], ["O", 0.2094, 0.7919, 0.1198], ["Sr", 0.0789, 0.7329, 0.2821], ["O", 0.8292, 0.4439, 0.7076], ["Sr", 0.0368, 0.3814, 0.3294], ["O", 0.449, 0.635, 0.5872], ["O", 0.2523, 0.7648, 0.4059], ["Sr", 0.8258, 0.3261, 0.5057], ["O", 0.9401, 0.1894, 0.3808], ["Sr", 0.3662, 0.0723, 0.4079], ["Hf", 0.6187, 0.5184, 0.9181], ["O", 0.2416, 0.6066, 0.9132], ["Sr", 0.4366, 0.8198, 0.5452], ["O", 0.1957, 0.1115, 0.0147], ["Sr", 0.5551, 0.3397, 0.1096], ["O", 0.8635, 0.8297, 0.7237], ["O", 0.7077, 0.637, 0.8602], ["O", 0.9732, 0.6454, 0.9526], ["Sr", 0.4428, 0.9801, 0.7683], ["O", 0.573, 0.901, 0.6572], ["O", 0.6444, 0.3822, 0.5512], ["Sr", 0.3145, 0.4803, 0.0716], ["O", 0.3897, 0.407, 0.4666], ["O", 0.9727, 0.9579, 0.5531], ["O", 0.1558, 0.4969, 0.4349], ["O", 0.3868, 0.3125, 0.0283], ["Sr", 0.0247, 0.5091, 0.0823], ["O", 0.1003, 0.1031, 0.7665], ["O", 0.1681, 0.3981, 0.1729], ["Hf", 0.1566, 0.0239, 0.8917], ["O", 0.4356, 0.1784, 0.7302], ["O", 0.0391, 0.9351, 0.938], ["Sr", 0.5456, 0.6258, 0.1605], ["O", 0.4326, 0.4836, 0.2278], ["O", 0.6821, 0.5237, 0.0701], ["O", 0.8273, 0.1907, 0.776], ["Sr", 0.6914, 0.3243, 0.7397], ["O", 0.0781, 0.396, 0.915], ["Sr", 0.8869, 0.6219, 0.7791], ["Sr", 0.6449, 0.8368, 0.2941], ["O", 0.2811, 0.4282, 0.7568]]}, "structure_after_r2scan": {"lattice_angstrom": [[12.487, -0.192, -0.028], [-0.192, 12.599, 0.21], [-0.028, 0.21, 12.54]], "sites_fractional": [["Hf", 0.5949, 0.1509, 0.2807], ["Sr", 0.0552, 0.1457, 0.5311], ["Sr", 0.6719, 0.8269, 0.8046], ["O", 0.5016, 0.8566, 0.9015], ["Sr", 0.9002, 0.9877, 0.3708], ["Sr", 0.4092, 0.6026, 0.7667], ["O", 0.499, 0.9208, 0.3873], ["Sr", 0.0688, 0.2675, 0.0585], ["O", 0.7742, 0.8554, 0.4555], ["Sr", 0.0002, 0.5343, 0.5566], ["O", 0.0861, 0.6039, 0.7206], ["Sr", 0.2291, 0.3765, 0.576], ["Sr", 0.2618, 0.1068, 0.6689], ["O", 0.2879, 0.0238, 0.2412], ["O", 0.2457, 0.2004, 0.4991], ["Sr", 0.4915, 0.265, 0.5661], ["O", 0.5802, 0.1198, 0.1162], ["Sr", 0.3802, 0.7537, 0.005], ["Hf", 0.1591, 0.52, 0.83], ["Hf", 0.8776, 0.8074, 0.5669], ["Sr", 0.8923, 0.0106, 0.7771], ["Sr", 0.1505, 0.8348, 0.5465], ["O", 0.7478, 0.9776, 0.9148], ["O", 0.7165, 0.0459, 0.3042], ["O", 0.9924, 0.7361, 0.4777], ["O", 0.6776, 0.2886, 0.2628], ["O", 0.9286, 0.6166, 0.2098], ["Sr", 0.8476, 0.1983, 0.2216], ["Sr", 0.8284, 0.6477, 0.3823], ["O", 0.9039, 0.1393, 0.0535], ["Sr", 0.3336, 0.5868, 0.434], ["Sr", 0.6452, 0.9961, 0.5061], ["Sr", 0.7432, 0.1668, 0.9469], ["O", 0.4817, 0.5765, 0.9725], ["Sr", 0.3123, 0.3407, 0.3117], ["O", 0.2529, 0.9597, 0.8402], ["Sr", 0.371, 0.1374, 0.1018], ["Sr", 0.5683, 0.4179, 0.3728], ["O", 0.304, 0.9561, 0.5813], ["Sr", 0.3504, 0.8493, 0.2657], ["O", 0.9378, 0.3614, 0.1671], ["O", 0.5634, 0.4975, 0.7692], ["Sr", 0.7994, 0.4596, 0.2293], ["O", 0.737, 0.8224, 0.1305], ["O", 0.6325, 0.3571, 0.9257], ["O", 0.4456, 0.216, 0.2615], ["O", 0.5562, 0.1485, 0.4396], ["Sr", 0.1392, 0.9711, 0.1452], ["Sr", 0.9806, 0.304, 0.7663], ["Sr", 0.4333, 0.3328, 0.8395], ["O", 0.6449, 0.5977, 0.3491], ["O", 0.8838, 0.4636, 0.4071], ["Sr", 0.6284, 0.5703, 0.5836], ["Sr", 0.8194, 0.6766, 0.0529], ["Sr", 0.8787, 0.948, 0.0683], ["O", 0.9891, 0.9036, 0.236], ["O", 0.0343, 0.3242, 0.5824], ["Sr", 0.6011, 0.929, 0.048], ["Sr", 0.1179, 0.7686, 0.9382], ["O", 0.8118, 0.658, 0.5832], ["O", 0.4897, 0.7954, 0.1559], ["O", 0.2063, 0.7936, 0.1157], ["Sr", 0.0752, 0.7363, 0.2856], ["O", 0.8666, 0.4432, 0.7025], ["Sr", 0.0427, 0.3771, 0.3398], ["O", 0.4442, 0.6428, 0.5869], ["O", 0.2516, 0.7612, 0.4084], ["Sr", 0.8353, 0.3206, 0.5189], ["O", 0.9412, 0.1882, 0.3887], ["Sr", 0.3625, 0.072, 0.4073], ["Hf", 0.6211, 0.5239, 0.9242], ["O", 0.2447, 0.6171, 0.9189], ["Sr", 0.4331, 0.8263, 0.5416], ["O", 0.1848, 0.1197, 0.0153], ["Sr", 0.554, 0.339, 0.1068], ["O", 0.8551, 0.8299, 0.7219], ["O", 0.7195, 0.6427, 0.8793], ["O", 0.9806, 0.6434, 0.9511], ["Sr", 0.4439, 0.98, 0.7721], ["O", 0.5691, 0.9054, 0.6567], ["O", 0.6499, 0.3766, 0.5544], ["Sr", 0.3186, 0.4708, 0.0669], ["O", 0.4022, 0.4047, 0.4707], ["O", 0.9783, 0.9506, 0.5526], ["O", 0.1655, 0.491, 0.4403], ["O", 0.3881, 0.311, 0.0168], ["Sr", 0.036, 0.5166, 0.0887], ["O", 0.082, 0.1228, 0.7633], ["O", 0.1745, 0.3928, 0.1772], ["Hf", 0.1382, 0.0434, 0.8894], ["O", 0.4272, 0.1803, 0.732], ["O", 0.0281, 0.9402, 0.9373], ["Sr", 0.5575, 0.6208, 0.1755], ["O", 0.44, 0.471, 0.2213], ["O", 0.6841, 0.5196, 0.0786], ["O", 0.8173, 0.1944, 0.7675], ["Sr", 0.7065, 0.3534, 0.741], ["O", 0.08, 0.4085, 0.9149], ["Sr", 0.8853, 0.6219, 0.7771], ["Sr", 0.6473, 0.8456, 0.2959], ["O", 0.2786, 0.4492, 0.7607]]}, "run_times": ["r²SCAN and HSE06 on the channel in our DFT code, 2 runs (3 to 12 atoms): 22 to 28 s each on 16 vCPUs (AMD EPYC, Intel Xeon).", "melt and quench of the film with PET-MAD, 16 runs (121 atoms): 1,746 to 2,391 s each on 4 vCPUs (AMD EPYC).", "relaxation of the sheet on the film with PET-MAD and D3, 16 runs (157 atoms): 181 to 822 s each on 4 vCPUs (AMD EPYC, Intel Xeon).", "r²SCAN+rVV10 relaxation of the stack in our DFT code, 16 runs (157 atoms): 100 to 412 s each on 16 vCPUs (AMD EPYC, Intel Xeon).", "melt, quench and vibrations of the glass with PET-MAD, on its energy's gradient, 6 runs (101 atoms): 2,494 to 2,676 s each on 4 vCPUs (AMD EPYC).", "r²SCAN relaxation of the glass in our DFT code, 6 runs (101 atoms): 129 to 634 s each on 16 vCPUs (AMD EPYC, Intel Xeon).", "levels of the glass in our DFT code, once with HSE06 and twice with dielectric-dependent PBE0, 6 runs (101 atoms): 382 to 730 s each on 16 vCPUs (AMD EPYC, Intel Xeon)."]}